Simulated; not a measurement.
{"formula": "YNi3CuAl", "space_group": "P2/m", "property": "orbital make-up of the electronic states", "method": {"name": "r²SCAN, with Löwdin's projections of the states", "program": "our DFT code", "known_error": "In our tests on 61 crystals, our DFT code and VASP agreed within 0.05 eV on a centre and 1 point on a share nine times in ten, but another choice of orbitals often changes a share by 10 to 60% of itself, and typically moves a centre by 0.1 eV, or by 0.3 for an early metal's d and 0.7 for a metal's p."}, "notes": ["Our DFT code projects the states on free atoms' orbitals, made orthogonal by Löwdin's method, and our own script averages over energy, so counts and shares are approximate.", "A shell's centre is the mean energy of the middle 80% of its filled states, over all its element's atoms, and its marks are the means around their 10% and 90% points. Its count includes its share of the bonds, so a formally empty shell has one too.", "Energies are from the Fermi level, and states are counted down to −12 eV, or −17 for Y 4d and Al 3p. A shell may have gaps between its marks, so its centre is a mean and needn't be a level. Weight in a distant band can pull a mark far out, and the centre too.", "Densities of states are of both spins, and are converged to about 5%, except beside narrow peaks and in dips. Those at the Fermi level are averaged over about 0.1 eV, so beside a steep edge they take in its tail.", "The rest of the states lies in shells that aren't named, such as most elements' outer s, or in no orbital, as between the atoms. Most metals' empty p shells aren't projected on, so their neighbours' counts and shares take in part of that weight.", "The d shell of Y is wide enough to take in part of the neighbours' states, so its weight in the filled states and at the Fermi level can be too high."], "values": {"filled_shells": {"Y 4d": {"electrons_per_atom": 2.2, "centre_eV": -2.71, "lower_mark_eV": -5.7, "upper_mark_eV": -0.5}, "Ni 3d": {"electrons_per_atom": 8.9, "centre_eV": -1.87, "lower_mark_eV": -3.4, "upper_mark_eV": -0.8}, "Cu 3d": {"electrons_per_atom": 9.7, "centre_eV": -3.45, "lower_mark_eV": -4.3, "upper_mark_eV": -1.9}, "Al 3p": {"electrons_per_atom": 2.5, "centre_eV": -3.58, "lower_mark_eV": -6.0, "upper_mark_eV": -1.0}}, "states_at_the_fermi_level_per_eV_per_atom": 0.6, "mean_states_per_eV_per_atom_in_ranges_from_the_fermi_level": {"−1.5 to 0 eV": 1.38, "−0.3 to 0 eV": 0.56, "0 to 0.3 eV": 0.55, "0 to 1.5 eV": 0.54}, "shares_at_the_fermi_level_percent": {"Ni 3d": 47, "Y 4d": 19, "Al 3p": 11, "Cu 3d": 4, "the rest": 19}, "states_at_the_fermi_level_per_eV_per_atom_of_its_element": {"Y 4d": 0.68, "Ni 3d": 0.56, "Cu 3d": 0.13, "Al 3p": 0.41}}, "structure": {"cell": {"a": 4.874, "b": 4.002, "c": 4.969, "beta": 118.98}, "sites": [["Y", "1a", 0, 0, 0], ["Ni", "1f", 0, 0.5, 0.5], ["Ni", "2m", 0.3284, 0, 0.6577], ["Cu", "1e", 0.5, 0.5, 0], ["Al", "1h", 0.5, 0.5, 0.5]], "relaxed_in": "r²SCAN", "starting_structure": "a calculated one, made by putting other elements into a structure from the Materials Project or the Crystallography Open Database and relaxing it with the learned potential PET-OMat"}, "ground_state": {"method": "r²SCAN", "program": "our DFT code", "energy_above_hull_meV_per_atom": 8, "magnetic_order": "none"}, "notes_on_the_results": {"notes": ["Within 1.5 eV of the Fermi level the density of states, per eV and atom and averaged over about 0.1 eV, is highest (2.92) at −0.90 eV. It stays above half of that from −2.88 to −0.73 eV, which reaches beyond those 1.5 eV. Within 1.5 eV of the Fermi level it is lowest (0.35) at the upper end of that range."]}, "run_times": {"this_property": ["Our DFT code, r²SCAN single point with density of states (6 atoms, 576 k-points, 3,840-point k-mesh for the density of states): 24 s on 16 vCPUs (AMD EPYC)."]}}